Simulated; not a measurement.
{"formula": "Ba3SrSn4O12", "space_group": "Pmmm", "property": "infrared spectrum", "method": {"name": "r²SCAN, from the harmonic vibrations at Γ and the Born charges", "program": "dft", "known_error": "In our tests of r²SCAN on 200 measured infrared and Raman lines of 41 crystals, half of the frequencies were within 1.6% and nine in ten within 7%, soft ones worst, but no intensity was compared with a measurement."}, "notes": ["By symmetry, the optical modes are 7Ag + 2B1g + 5B2g + 7B3g, seen in Raman spectra alone; 12B1u + 12B2u + 10B3u, seen in infrared spectra alone; and 2Au, seen in neither.", "Only a few kinds of bond are examined in naming a mode's motion, so it may also stretch others.", "The lines are at their harmonic, transverse frequencies. Stability away from Γ wasn't calculated. Intensities are areas, averaged over directions and for a mole of the formula as it's written. A relative one has the largest as 100, and is null where symmetry forbids the line. Brackets give the direction of the field that is absorbed. Only the main shares of the kinetic energy are given.", "The values leave out spin–orbit coupling.", "The remaining notes are on the crystal's structure and ground state.", "The gap of an oxide of Zn, Cd, In or tetravalent Sn in r²SCAN is often half the real one."], "caution": "Some of these results are doubtful; see the notes after them.", "structure": {"cell": {"a": 4.112, "b": 5.82, "c": 11.631}, "sites": [["Ba", "1a", 0, 0, 0], ["Ba", "2r", 0, 0.5, 0.2518], ["Sr", "1c", 0, 0, 0.5], ["Sn", "1f", 0.5, 0.5, 0], ["Sn", "1h", 0.5, 0.5, 0.5], ["Sn", "2s", 0.5, 0, 0.2521], ["O", "1e", 0, 0.5, 0], ["O", "1g", 0, 0.5, 0.5], ["O", "2q", 0, 0, 0.2552], ["O", "4v", 0.5, 0.2458, 0.378], ["O", "4v", 0.5, 0.2498, 0.1258]], "relaxed_in": "r²SCAN", "starting_structure": "a calculated one from the Materials Project"}, "values": {"infrared_active_lines": 34, "strongest_line_cm-1": 247, "its_intensity_km_per_mol": 2459, "total_intensity_km_per_mol": 15873, "highest_polar_longitudinal_frequency_cm-1": 755, "lines": [{"frequency_cm-1": 31, "symmetry": "B3g", "relative_intensity": null, "raman_active": true, "kinetic_energy": "O 96%"}, {"frequency_cm-1": 69, "symmetry": "B2u (∥ b)", "relative_intensity": 6, "raman_active": false, "kinetic_energy": "Sr 81%"}, {"frequency_cm-1": 71, "symmetry": "B3u (∥ a)", "relative_intensity": 5, "raman_active": false, "kinetic_energy": "Sr 87%"}, {"frequency_cm-1": 85, "symmetry": "B3g", "relative_intensity": null, "raman_active": true, "kinetic_energy": "Ba 76%, Sn 15%"}, {"frequency_cm-1": 85, "symmetry": "B2g", "relative_intensity": null, "raman_active": true, "kinetic_energy": "Ba 81%, Sn 15%"}, {"frequency_cm-1": 91, "symmetry": "B3u (∥ a)", "relative_intensity": 0, "raman_active": false, "kinetic_energy": "Ba 90%"}, {"frequency_cm-1": 95, "symmetry": "B2u (∥ b)", "relative_intensity": 2, "raman_active": false, "kinetic_energy": "Ba 70%, Sn 17%"}, {"frequency_cm-1": 98, "symmetry": "B1u (∥ c)", "relative_intensity": 5, "raman_active": false, "kinetic_energy": "Sr 45%, Ba 44%"}, {"frequency_cm-1": 115, "symmetry": "B1u (∥ c)", "relative_intensity": 6, "raman_active": false, "kinetic_energy": "Ba 50%, Sr 41%"}, {"frequency_cm-1": 120, "symmetry": "Ag", "relative_intensity": null, "raman_active": true, "kinetic_energy": "Ba 97%"}, {"frequency_cm-1": 120, "symmetry": "B2u (∥ b)", "relative_intensity": 15, "raman_active": false, "kinetic_energy": "Ba 56%, Sn 24%, O 19%"}, {"frequency_cm-1": 122, "symmetry": "B3u (∥ a)", "relative_intensity": 17, "raman_active": false, "kinetic_energy": "Ba 44%, Sn 34%, O 19%"}, {"frequency_cm-1": 127, "symmetry": "B1u (∥ c)", "relative_intensity": 15, "raman_active": false, "kinetic_energy": "Ba 62%, Sn 24%"}, {"frequency_cm-1": 136, "symmetry": "B2g", "relative_intensity": null, "raman_active": true, "kinetic_energy": "Sn 64%, Ba 19%, O 17%"}, {"frequency_cm-1": 138, "symmetry": "B3u (∥ a)", "relative_intensity": 4, "raman_active": false, "kinetic_energy": "Sn 62%, Ba 22%, O 15%"}, {"frequency_cm-1": 155, "symmetry": "B2u (∥ b)", "relative_intensity": 2, "raman_active": false, "kinetic_energy": "O 49%, Sn 28%, Ba 22%"}, {"frequency_cm-1": 160, "symmetry": "B3g", "relative_intensity": null, "raman_active": true, "kinetic_energy": "O 71%, Ba 15%"}, {"frequency_cm-1": 160, "symmetry": "B3u (∥ a)", "relative_intensity": 0, "raman_active": false, "kinetic_energy": "Sn 95%"}, {"frequency_cm-1": 179, "symmetry": "Ag", "relative_intensity": null, "raman_active": true, "kinetic_energy": "Sn 76%, O 24%"}, {"frequency_cm-1": 186, "symmetry": "B2u (∥ b)", "relative_intensity": 0, "raman_active": false, "kinetic_energy": "O 89%"}, {"frequency_cm-1": 187, "symmetry": "B1u (∥ c)", "relative_intensity": 0, "raman_active": false, "kinetic_energy": "Sn 80%, O 19%"}, {"frequency_cm-1": 203, "symmetry": "B3g", "relative_intensity": null, "raman_active": true, "kinetic_energy": "O 66%, Sn 30%"}, {"frequency_cm-1": 212, "symmetry": "B1u (∥ c)", "relative_intensity": 0, "raman_active": false, "kinetic_energy": "O 83%, Sn 17%"}, {"frequency_cm-1": 215, "symmetry": "Au", "relative_intensity": null, "raman_active": false, "kinetic_energy": "O 100%"}, {"frequency_cm-1": 221, "symmetry": "B2u (∥ b)", "relative_intensity": 0, "raman_active": false, "kinetic_energy": "O 69%, Sn 28%"}, {"frequency_cm-1": 226, "symmetry": "B1u (∥ c)", "relative_intensity": 3, "raman_active": false, "kinetic_energy": "O 69%, Sn 30%"}, {"frequency_cm-1": 227, "symmetry": "B2u (∥ b)", "relative_intensity": 2, "raman_active": false, "kinetic_energy": "O 78%, Sn 21%"}, {"frequency_cm-1": 239, "symmetry": "B1g", "relative_intensity": null, "raman_active": true, "kinetic_energy": "O 100%"}, {"frequency_cm-1": 244, "symmetry": "B3u (∥ a)", "relative_intensity": 82, "raman_active": false, "kinetic_energy": "O 70%, Sn 28%"}, {"frequency_cm-1": 245, "symmetry": "B2g", "relative_intensity": null, "raman_active": true, "kinetic_energy": "O 86%"}, {"frequency_cm-1": 247, "symmetry": "B1u (∥ c)", "relative_intensity": 95, "raman_active": false, "kinetic_energy": "O 71%, Sn 27%"}, {"frequency_cm-1": 247, "symmetry": "B2u (∥ b)", "relative_intensity": 100, "raman_active": false, "kinetic_energy": "O 72%, Sn 27%"}, {"frequency_cm-1": 247, "symmetry": "Au", "relative_intensity": null, "raman_active": false, "kinetic_energy": "O 100%"}, {"frequency_cm-1": 258, "symmetry": "B3u (∥ a)", "relative_intensity": 18, "raman_active": false, "kinetic_energy": "O 86%"}, {"frequency_cm-1": 268, "symmetry": "B1g", "relative_intensity": null, "raman_active": true, "kinetic_energy": "O 100%"}, {"frequency_cm-1": 271, "symmetry": "B2g", "relative_intensity": null, "raman_active": true, "kinetic_energy": "O 98%"}, {"frequency_cm-1": 271, "symmetry": "Ag", "relative_intensity": null, "raman_active": true, "kinetic_energy": "O 89%"}, {"frequency_cm-1": 281, "symmetry": "B2u (∥ b)", "relative_intensity": 0, "raman_active": false, "kinetic_energy": "O 53%, Sn 42%"}, {"frequency_cm-1": 281, "symmetry": "B3g", "relative_intensity": null, "raman_active": true, "kinetic_energy": "O 61%, Sn 36%"}, {"frequency_cm-1": 285, "symmetry": "B1u (∥ c)", "relative_intensity": 2, "raman_active": false, "kinetic_energy": "O 94%"}, {"frequency_cm-1": 324, "symmetry": "B1u (∥ c)", "relative_intensity": 0, "raman_active": false, "kinetic_energy": "O 47%, Sn 46%"}, {"frequency_cm-1": 324, "symmetry": "B2u (∥ b)", "relative_intensity": 0, "raman_active": false, "kinetic_energy": "Sn 47%, O 46%"}, {"frequency_cm-1": 393, "symmetry": "Ag", "relative_intensity": null, "raman_active": true, "kinetic_energy": "O 97%"}, {"frequency_cm-1": 403, "symmetry": "Ag", "relative_intensity": null, "raman_active": true, "kinetic_energy": "O 91%"}, {"frequency_cm-1": 404, "symmetry": "B1u (∥ c)", "relative_intensity": 0, "raman_active": false, "kinetic_energy": "O 89%"}, {"frequency_cm-1": 491, "symmetry": "B3g", "relative_intensity": null, "raman_active": true, "kinetic_energy": "O 100%", "motion": "stretches Sn–O"}, {"frequency_cm-1": 578, "symmetry": "B2u (∥ b)", "relative_intensity": 9, "raman_active": false, "kinetic_energy": "O 97%", "motion": "stretches Sn–O"}, {"frequency_cm-1": 584, "symmetry": "B3g", "relative_intensity": null, "raman_active": true, "kinetic_energy": "O 97%", "motion": "stretches Sn–O"}, {"frequency_cm-1": 634, "symmetry": "B1u (∥ c)", "relative_intensity": 86, "raman_active": false, "kinetic_energy": "O 95%", "motion": "stretches Sn–O"}, {"frequency_cm-1": 636, "symmetry": "B3u (∥ a)", "relative_intensity": 56, "raman_active": false, "kinetic_energy": "O 95%", "motion": "stretches Sn–O"}, {"frequency_cm-1": 641, "symmetry": "B2g", "relative_intensity": null, "raman_active": true, "kinetic_energy": "O 95%", "motion": "stretches Sn–O"}, {"frequency_cm-1": 641, "symmetry": "B3u (∥ a)", "relative_intensity": 28, "raman_active": false, "kinetic_energy": "O 95%", "motion": "stretches Sn–O"}, {"frequency_cm-1": 645, "symmetry": "B2u (∥ b)", "relative_intensity": 79, "raman_active": false, "kinetic_energy": "O 95%", "motion": "stretches Sn–O"}, {"frequency_cm-1": 645, "symmetry": "B3u (∥ a)", "relative_intensity": 5, "raman_active": false, "kinetic_energy": "O 95%", "motion": "stretches Sn–O"}, {"frequency_cm-1": 729, "symmetry": "Ag", "relative_intensity": null, "raman_active": true, "kinetic_energy": "O 97%", "motion": "stretches Sn–O"}, {"frequency_cm-1": 745, "symmetry": "B1u (∥ c)", "relative_intensity": 3, "raman_active": false, "kinetic_energy": "O 95%", "motion": "stretches Sn–O"}, {"frequency_cm-1": 764, "symmetry": "Ag", "relative_intensity": null, "raman_active": true, "kinetic_energy": "O 98%", "motion": "stretches Sn–O"}]}, "ground_state": {"method": "r²SCAN", "program": "dft", "energy_above_hull_meV_per_atom": 10, "magnetic_order": "none"}, "notes_on_the_results": {"notes": ["The second strongest line, at 247 cm⁻¹, is 95% as strong as the strongest, so a small error could make them change places.", "The Born charges, as means over directions and each element's atoms, are 2.72 for Ba, 2.60 for Sr, 4.40 for Sn and −2.36 for O. A line's dipole needn't follow from the mean Born charges, since their principal values run from −3.35 to −1.69 for O."]}, "run_times": {"this_property": ["r²SCAN DFPT Γ-point phonons, permittivity and Born charges with their ground state (20 atoms, 60 k-points, further k-points of its own for the field's response): 2.2 min on 16 vCPUs (Intel Xeon)."]}}